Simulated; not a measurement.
{"formula": "Eu2Mg(BO3)2", "space_group": "C2/m", "property": "electric field gradients and quadrupole couplings", "method": {"name": "r²SCAN", "program": "dft", "known_error": "In our tests on 74 crystals, none a known magnet or with a U, 83 quadrupole couplings lay typically 10% from the measured ones, but small ones can be far off, and in four salts with nearly degenerate d orbitals Fe's Mössbauer splittings were mostly 1.6 to 3 times too large."}, "notes": ["The gradients are for atoms at rest. Vzz is the tensor's principal value of largest size. A coupling is the size of eQVzz/h, for the isotope's tabulated quadrupole moment Q (Stone, IAEA, INDC(NDS)-0833, 2021). A site's number counts its element's sites in the structure's order.", "Spin–orbit coupling is left out, which can move the gradients at and beside Eu. In our tests it moved some heavy elements' by next to nothing, and Bi's in Bi₂Se₃ by over half.", "We haven't compared a gradient at Eu with measurement, so the known error doesn't cover it.", "The gradients are those of the magnetic state, whose order, uneven filling of the orbitals or slight distortion can give a site a gradient or an asymmetry that the structure's symmetry forbids. Where it makes a site's atoms differ, the largest is given. An NQR line leaves out the hyperfine field of that order, which would split it.", "The remaining notes are on the crystal's structure and ground state.", "r²SCAN can make the volume of a compound of divalent Eu 5% too small.", "r²SCAN puts europium's filled 4f states too high, so the real gap may be much wider than r²SCAN's.", "r²SCAN can choose the wrong magnetic order, or give one to a crystal that really has none."], "caution": "The crystal's structure or ground state is in some doubt; see the notes after the results.", "structure": {"cell": {"a": 9.037, "b": 5.139, "c": 6.088, "beta": 118.91}, "sites": [["Eu", "4i", 0.2082, 0, 0.6798], ["Mg", "2a", 0, 0, 0], ["B", "4i", 0.4368, 0, 0.2342], ["O", "4i", 0.2676, 0, 0.1612], ["O", "8j", 0.0243, 0.2686, 0.2689]], "relaxed_in": "r²SCAN", "starting_structure": "a calculated one, made by putting other elements into a structure from the Materials Project or the Crystallography Open Database and relaxing it with the learned potential PET-OMat"}, "values": {"sites": {"Eu": {"Vzz_1e21_V_per_m2": 11.7, "asymmetry": 0.04, "isotope": "151Eu", "quadrupole_coupling_size_MHz": 256, "highest_NQR_line_MHz": 76.9}, "Mg": {"Vzz_1e21_V_per_m2": 0.96, "asymmetry": 0.7, "isotope": "25Mg", "quadrupole_coupling_size_MHz": 4.64, "highest_NQR_line_MHz": 1.29}, "B": {"Vzz_1e21_V_per_m2": 2.65, "asymmetry": 0.06, "Vzz_axis": "at 89° to its shortest bond (to O)", "isotope": "11B", "quadrupole_coupling_size_MHz": 2.6, "highest_NQR_line_MHz": 1.3}, "O1": {"Vzz_1e21_V_per_m2": -6.29, "asymmetry": 0.67, "isotope": "17O", "quadrupole_coupling_size_MHz": 3.89, "highest_NQR_line_MHz": 1.09}, "O2": {"Vzz_1e21_V_per_m2": -5.63, "asymmetry": 0.74, "isotope": "17O", "quadrupole_coupling_size_MHz": 3.49, "highest_NQR_line_MHz": 0.962}}}, "ground_state": {"method": "r²SCAN", "program": "dft", "energy_above_hull_meV_per_atom": 0, "magnetic_order": "ferromagnetic"}, "notes_on_the_results": {"notes": ["By Löwdin's projections, B's p orbital along the axis of Vzz holds 0.56 electrons, and the two across it 0.65 each on average. These counts move charge from anions to cations, so they compare only between sites with like neighbours, and to about 0.03 electron. In our tests an imbalance of under 0.2 electron followed the gradient poorly.", "The remaining notes are on the crystal's structure and ground state.", "Learned potentials relaxed some other structures of this formula and put them higher, and DFT didn't calculate them, so one may still be lower.", "Going by its formulas, the lowest mixture of competing phases holds more trivalent Eu than the crystal does. r²SCAN binds that ion too weakly, and so puts the crystal too low against that mixture."]}, "run_times": {"this_property": ["r²SCAN single point with electric field gradients (11 atoms, 360 k-points, spin-polarised): 36 s on 16 vCPUs (Intel Xeon).", "r²SCAN single point (11 atoms, 360 k-points, spin-polarised): 31 s on 16 vCPUs (Intel Xeon).", "Together these used 18 vCPU-minutes."]}}